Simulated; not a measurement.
{"property": "adsorption energy", "adsorbate": "Co(CO)3(NO)", "adsorbate_name": "tricarbonyl(nitrosyl)cobalt", "adsorbate_formula": "C3CoNO4", "surface": "Ir(111), with a quarter layer of O in fcc hollows (2×2)", "series": ["Adsorption of compounds of Co on Ir(111), with a quarter layer of O in fcc hollows (2×2), changing the ligands"], "definition": "The energy of the slab with one adsorbate, less those of the relaxed clean slab and the free adsorbate, so that a negative one means binding. It has no zero-point, thermal or spin–orbit term.", "method": "Plane-wave PAW DFT, with a dipole correction and Gaussian smearing of 0.2 eV, extrapolated to none. r²SCAN+rVV10 relaxed the slabs at a cutoff of 570 eV with a shifted 2×2 mesh, and their energies are single points with a shifted 3×3 mesh. rev-vdW-DF2 and vdW-DF2 each relaxed the lowest structure and its references again, with no search of its own (so a looser form may be lower in it) and with the slab scaled to its own lattice, at 510 eV (570 for vdW-DF2). The free adsorbate is in a box, at Γ with 0.01 eV of smearing, relaxed from a conformer that the learned potential OrbMol chose. The DFT code's cutoffs are the middle of a smooth edge, and its single points have its search for lower electronic states. The slab's runs have no spin, and that with the adsorbate was tested for a magnetic state.", "slab": "The slab was cut from the bulk crystal, with 4 atomic layers. The lowest 2 are held at the bulk's places. Its cell has 64 Ir and 4 O, and one adsorbate on one side, which is 0.98 per nm².", "search": "The learned potential PET-MAD with D3 and another learned potential proposed poses from 240 starts and 48 further moves. DFT took a few steps in 13 trials, and went on to relax 4. The search was for the whole molecule, and didn't look for its reactions, whose products may lie much lower. Starts were put in contact, so a barrier may lie between the gas and a structure here.", "known_errors": "This sort of face wasn't checked against measurements. On others r²SCAN+rVV10 mostly bound small adsorbates too strongly, with mean errors of 23% for atoms, radicals and CO on bare metals, 31% for other molecules there and 41% on bare conducting compounds. Against the RPA on its own structures, on Cu, Ru, Mo and TiN, r²SCAN+rVV10 bound molecules more strongly by 0.42 eV on average (44%, in 38 cases), and atoms and radicals by 0.45 eV (12%, in 17). rev-vdW-DF2 did so by 21% and 13%. In 70 random cases, two searches that were at least as thorough as this one differed by over 0.05 eV in five (by up to 1.2 eV, or about 50%), and in a sixth only one of them found a minimum with the molecule whole. So a lower structure is missed in a few per cent or more. In 25 cases, 1.3 to 2 times the area moved the energy by 0.02 eV on average (1%), and 0.19 at most. On ten metallic faces two more held layers moved CO's and O's energies by 0.06 eV on average (2%), and by 0.13 at most. ", "doubts": ["Some of these results are doubtful; see the notes after them."], "adsorption_energy_eV": {"r²SCAN+rVV10": -2.21, "rev-vdW-DF2": -1.7, "vdW-DF2": null}, "why_null": {"vdW-DF2": "It didn't keep this form in that functional. It is split into C3CoO3 (bonded to the surface's Ir) and NO (bonded to the surface's Ir). Within the adsorbate 1 Co–N bond opened."}, "agreement": "The 2 functionals agree on the sign. They span 0.51 eV, or 23% of r²SCAN+rVV10's value.", "lower_product_from_another_start": {"about": "So in r²SCAN+rVV10 the whole adsorbate is at best metastable. The barrier to this wasn't calculated and may be high, and other products may lie lower.", "binding": "It is split into C2CoNO3 (bonded to the surface's Ir) and CO (bonded to the surface's Ir and O). Within the adsorbate 1 Co–C bond opened and 1 Co–O bond formed. Within the slab 3 Ir–O bonds opened and 1 Ir–O bond formed.", "energy_from_the_same_zero_eV": {"r²SCAN+rVV10": -3.16, "rev-vdW-DF2": -2.6, "vdW-DF2": -1.6}}, "in_r²SCAN+rVV10": {"geometry": {"about": "A bond here is a distance within 0.4 Å of the sum of two covalent radii, or 0.3 Å with H.", "binding": "Its N is bonded to 1 Ir of the surface; its Co is bonded to 2 Ir of the surface; 1 of its C is bonded to 3 Ir of the surface; 1 of its O is bonded to 1 Ir of the surface.", "bonds_to_the_surface": {"adsorbate N (which had bonds to 1 Co and 1 O) to surface Ir": {"ang": [1.95], "bond_index_ICOBI": [0.72]}, "adsorbate Co (which had bonds to 3 C and 1 N) to surface Ir (which had 1 O among its neighbours)": {"ang": [2.52, 2.59], "bond_index_ICOBI": [0.24, 0.3]}, "adsorbate C (which had bonds to 1 Co and 1 O) to surface Ir (which had 1 O among its neighbours)": {"ang": [2.11, 2.16], "bond_index_ICOBI": [0.52, 0.43]}, "adsorbate O (which had bonds to 1 C) to surface Ir": {"ang": [2.23], "bond_index_ICOBI": [0.25]}, "adsorbate C (which had bonds to 1 Co and 1 O) to surface Ir": {"ang": [2.56], "bond_index_ICOBI": [0.08]}}, "height_of_its_lowest_C_over_the_outermost_O_ang": 0.45, "its_most_changed_bonds_free_and_adsorbed_ang": {"Co–N": [[1.637, 1.953]], "Co–C": [[1.782, 1.92], [1.782, 1.771], [1.782, 1.777]], "C–O": [[1.141, 1.243], [1.141, 1.135], [1.141, 1.138]]}, "largest_move_in_the_slab_but_for_H_ang": {"Ir": 0.19}, "shortest_distance_to_its_periodic_images_ang": 5.48}, "parts_of_the_energy_eV": {"straining_the_slab": 0.37, "straining_the_adsorbate": 2.46, "between_its_periodic_images_without_the_slab": 0.0, "joining_the_two_in_those_shapes": -5.04}, "rVV10's_term_within_the_whole_eV": -0.83, "bader_charges_e": {"net_on_the_adsorbate's_atoms": -0.29, "at_its_closest_bonds_before_and_after": {"adsorbate N (which had bonds to 1 Co and 1 O)": [0.13, 0.01], "adsorbate Co (which had bonds to 3 C and 1 N)": [0.78, 0.78], "surface Ir (which had 1 O among its neighbours)": [0.23, 0.21], "adsorbate O (which had bonds to 1 C)": [-1.18, -1.11]}}, "dipole_of_the_free_adsorbate_debye": 0.54, "work_function_clean_and_covered_eV": [5.76, 5.58], "d_band_centre_of_the_clean_site_from_the_fermi_level_eV": {"Ir": -2.27}, "other_relaxed_structures": [{"binding": "Its N is bonded to 1 Ir of the surface; its Co is bonded to 2 Ir of the surface; 1 of its C is bonded to 1 Ir of the surface.", "closest_bonds": ["adsorbate N (which had bonds to 1 Co and 1 O) to surface Ir, 1.91 Å", "adsorbate Co (which had bonds to 3 C and 1 N) to surface Ir (which had 1 O among its neighbours), 2.54 Å"], "energy_from_the_same_zero_eV": -2.15}], "structure": {"about": "In Å, from the slab's nearest atom, with z along the outward normal.", "cell_ang": [[10.844, 0.0, 0.0], [-5.422, 9.391, 0.0], [0.0, 0.0, 29.0]], "adsorbate": ["Co -0.10 2.25 2.12", "C -1.08 3.79 1.54", "O -2.08 4.40 1.94", "C -1.26 2.04 3.45", "O -1.98 1.92 4.33", "C 1.31 2.83 3.02", "O 2.19 3.27 3.60", "N 0.15 0.32 1.91", "O 0.33 -0.48 2.76"], "nearest_atoms_of_the_slab": ["Ir 0.00 0.00 0.00", "Ir 0.01 4.67 -0.04", "Ir -1.31 2.38 -0.08", "Ir -2.75 4.74 -0.16", "Ir 1.31 2.41 -0.05", "O 2.79 1.54 1.09", "O -0.01 6.37 1.12", "O -2.83 1.54 1.06", "O -0.02 -3.12 1.07", "Ir 2.73 -0.05 -0.14", "Ir -1.41 7.12 -0.12", "Ir 1.41 -2.29 -0.12", "Ir -2.73 -0.07 -0.13", "Ir -4.17 2.41 -0.14", "Ir -1.43 -2.30 -0.12"]}}, "as_the_other_functionals_relaxed_it": {"rev-vdW-DF2": {"lattice_longer_by_percent": 0.6, "binding": "Its N is bonded to 1 Ir of the surface; its Co is bonded to 2 Ir of the surface; 1 of its C is bonded to 2 Ir of the surface; 1 of its O is bonded to 1 Ir of the surface.", "bond_from_its_N_to_Ir_ang": 1.96}}, "orbital_levels_from_the_vacuum_eV": {"about": "An empty level within 1.2 eV of the vacuum is left out.", "r²SCAN+rVV10": {"free_adsorbate": {"highest_filled": -6.6, "lowest_empty": -3.25}}}, "notes_on_the_results": {"doubts": ["It counts as whole, but has 1 Co–N bond stretched by over 18%, and so has gone part of the way to a reaction."]}, "runs_below": "They are those on the slab with its adsorbate, and any that ran out of memory. The references' had like inputs, and are left out with their warnings. The first steps were stopped after six on purpose, which the DFT code can call a failure.", "run_times": ["relaxations with a learned potential, and not DFT (77 atoms): 40 s on one shared H100.", "search for poses with the learned potential PET-MAD-S 1.6.0 and D3 (77 atoms): 1,321 s on 16 vCPUs (AMD EPYC).", "r²SCAN+rVV10 first steps from several poses in the DFT code, 4 runs (77 atoms): 525 to 2,452 s each on 8 vCPUs (AMD EPYC, Intel Xeon).", "r²SCAN+rVV10 relaxation, 4 runs (77 atoms): 320 to 1,100 s each on 8 vCPUs (AMD EPYC, Intel Xeon).", "r²SCAN+rVV10 single point (77 atoms): 2,322 s on 16 vCPUs (Intel Xeon).", "r²SCAN+rVV10 single point, 2 runs (77 atoms): 518 to 642 s each on 8 vCPUs (AMD EPYC, Intel Xeon).", "rev-vdW-DF2 relaxation, 2 runs (77 atoms): 446 to 714 s each on 8 vCPUs (Intel Xeon).", "rev-vdW-DF2 single point, 2 runs (77 atoms): 245 to 308 s each on 8 vCPUs (Intel Xeon).", "vdW-DF2 relaxation, 2 runs (77 atoms): 860 to 951 s each on 8 vCPUs (AMD EPYC, Intel Xeon).", "vdW-DF2 single point, 2 runs (77 atoms): 129 to 210 s each on 16 vCPUs (AMD EPYC, Intel Xeon)."]}